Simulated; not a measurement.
{"formula": "Mg5Ga3", "space_group": "Fmmm", "property": "orbital make-up of the electronic states", "method": {"name": "r²SCAN, with Löwdin's projections of the states", "program": "our DFT code", "known_error": "In our tests on 61 crystals, our DFT code and VASP agreed within 0.05 eV on a centre and 1 point on a share nine times in ten, but another choice of orbitals often changes a share by 10 to 60% of itself, and typically moves a centre by 0.1 eV, or by 0.3 for an early metal's d and 0.7 for a metal's p."}, "notes": ["Our DFT code projects the states on free atoms' orbitals, made orthogonal by Löwdin's method, and our own script averages over energy, so counts and shares are approximate.", "A shell's centre is the mean energy of the middle 80% of its filled states, over all its element's atoms, and its marks are the means around their 10% and 90% points. Its count includes its share of the bonds, so a formally empty shell has one too.", "Energies are from the Fermi level, and states are counted down to −17 eV. A shell may have gaps between its marks, so its centre is a mean and needn't be a level. Weight in a distant band can pull a mark far out, and the centre too.", "Densities of states are of both spins, and are converged to about 5%, except beside narrow peaks and in dips. Those at the Fermi level are averaged over about 0.1 eV, so beside a steep edge they take in its tail.", "The rest of the states lies in shells that aren't named, such as most elements' outer s, or in no orbital, as between the atoms. Most metals' empty p shells aren't projected on, so their neighbours' counts and shares take in part of that weight."], "structure": {"cell": {"a": 6.098, "b": 8.25, "c": 12.305}, "sites": [["Mg", "4a", 0, 0, 0], ["Mg", "16j", 0.25, 0.25, 0.129], ["Ga", "4b", 0, 0, 0.5], ["Ga", "8i", 0, 0, 0.2435]], "relaxed_in": "r²SCAN", "starting_structure": "a calculated one from the Alexandria database"}, "values": {"filled_shells": {"Ga 4s": {"electrons_per_atom": 1.6, "centre_eV": -5.99, "lower_mark_eV": -8.7, "upper_mark_eV": -1.8}, "Ga 4p": {"electrons_per_atom": 3.1, "centre_eV": -2.79, "lower_mark_eV": -6.4, "upper_mark_eV": -0.6}}, "states_at_the_fermi_level_per_eV_per_atom": 0.35, "mean_states_per_eV_per_atom_in_ranges_from_the_fermi_level": {"−1.5 to 0 eV": 0.36, "−0.3 to 0 eV": 0.35, "0 to 0.3 eV": 0.34, "0 to 1.5 eV": 0.34}, "shares_at_the_fermi_level_percent": {"Ga 4p": 52, "Ga 4s": 8, "the rest": 39}, "states_at_the_fermi_level_per_eV_per_atom_of_its_element": {"Ga 4s": 0.075, "Ga 4p": 0.48}}, "ground_state": {"method": "r²SCAN", "program": "our DFT code", "energy_above_hull_meV_per_atom": 67, "magnetic_order": "none"}, "notes_on_the_results": {"notes": ["Within 1.5 eV of the Fermi level the density of states, per eV and atom and averaged over about 0.1 eV, is highest (0.40) at the upper end of that range. Within 1.5 eV of the Fermi level it is lowest (0.31) at +0.65 eV.", "The remaining notes are on the crystal's structure and ground state.", "Another structure of this formula, one built by analogy with a form of Ca₅Ga₃, in space group I4/mcm, lies 37 meV per atom below the crystal."]}, "run_times": {"this_property": ["Our DFT code, r²SCAN single point with density of states (8 atoms, 8×8×8 k-mesh, 15×15×15 k-mesh for the density of states): 28 s on 16 vCPUs (Intel Xeon)."]}}